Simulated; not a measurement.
{"formula": "CuMnVS4", "space_group": "Imma", "property": "magnetic ground state among collinear orders", "method": {"name": "r²SCAN", "program": "dft", "known_error": "On metals of V to Ni other than oxides and halides in our tests, it told rightly whether a magnet has a net moment or is an antiferromagnet in 82 of 96, made strong magnets' net moments 14% too large on average, and gave moments to 13 of 22 that have no magnetic order. Its competing phases and elements may have used one too. Put on one zero, their energies agreed within 0.13 meV per atom in nine of ten, but about one magnetic run in fifty ended in another state."}, "notes": ["The moments are spins alone, and a site's is that within a sphere whose radius is about 0.4 of its atom's shortest bond.", "A label such as S1 counts that element's sites, in the structure's order.", "The polarisation is averaged over about 0.1 eV.", "Without a U, r²SCAN can turn an insulating sulfide or selenide with moments into a metal, as r²SCAN did GaV₄S₈ in our tests, though most such metals had no gap in HSE06 either.", "r²SCAN can give a metal moments that are too large, or that the real one lacks, and can choose the wrong order."], "caution": "Some of these results are doubtful; see the notes after them.", "structure": {"cell": {"a": 6.812, "b": 7.051, "c": 10}, "sites": [["Cu", "4e", 0, 0.25, 0.6289], ["Mn", "4a", 0, 0, 0], ["V", "4c", 0.25, 0.25, 0.25], ["S", "8h", 0, 0.011, 0.241], ["S", "8i", 0.2371, 0.25, 0.0073]], "relaxed_in": "r²SCAN", "starting_structure": "a calculated one from the Alexandria database"}, "values": {"magnetic_order": "ferromagnetic", "kind_of_order_is_decided_in_this_method": true, "net_moment_μB_per_formula_unit": 5.0, "magnetisation_T": 0.49, "site_moments_μB": {"Cu": -0.15, "Mn": 3.45, "V": 1.6, "S1": -0.1, "S2": -0.09}, "spin_polarisation_at_fermi_level_percent": 100, "whole_band_gap_of_the_insulating_spin_eV": 0.3, "list_of_orders": [{"order": "parallel spins", "energy_meV_per_magnetic_atom": 0}, {"order": "spins opposed in half of the V–V pairs at 3.41 Å, 1/4 of the Mn–V pairs at 3.50 Å and none of the Mn–Mn pairs at 3.53 Å", "energy_meV_per_magnetic_atom": 56}, {"order": "spins opposed in half of the V–V pairs at 3.41 Å, 1/4 of the Mn–V pairs at 3.50 Å and half of the Mn–Mn pairs at 3.53 Å", "energy_meV_per_magnetic_atom": 58}, {"order": "spins opposed in all of the V–V pairs at 3.41 Å, half of the Mn–V pairs at 3.50 Å and none of the Mn–Mn pairs at 3.53 Å", "energy_meV_per_magnetic_atom": 64}, {"order": "Mn opposed to V (spins opposed in none of the V–V pairs at 3.41 Å, all of the Mn–V pairs at 3.50 Å and none of the Mn–Mn pairs at 3.53 Å)", "energy_meV_per_magnetic_atom": 104}]}, "ground_state": {"method": "r²SCAN", "program": "dft", "energy_above_hull_meV_per_atom": 0}, "notes_on_the_results": {"notes": ["By their coarse meshes of k-points, the list's energies can be several meV off.", "This is the lowest state found from 12 collinear starts. The list's distances and energies, per Mn or V atom, are from rougher runs with fewer k-points, on the structure relaxed from parallel spins. With the two compared states relaxed and with the full k-points, the best other state lies 48 meV per Mn or V atom higher. The list leaves out further states, from +61 up.", "It is a half-metal, with its gap in the minority spin."]}}